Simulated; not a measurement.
{"formula": "Na3Ca3GaP4", "space_group": "P6_3mc", "property": "electronic permittivity and Born charges", "method": {"name": "HSE06 perturbation theory, with the ions held, on the structure from r²SCAN", "program": "dft", "known_error": "In our tests of HSE06 on 19 crystals without moments, the electronic permittivity was typically 2% from the measured one, and at worst 35% too low."}, "notes": ["The indices and the reflectance, at normal incidence, hold well below the gap and above the vibrations, and the polarisability is by Clausius and Mossotti's relation. A single permittivity is a mean over directions, and the single index and the reflectance follow from the mean electronic permittivity. The principal indices are listed lowest first, and the birefringence is their spread.", "Tensors have x along a and y in the plane of a and b, and a Born tensor is that of the atom at its site's listed position, with a row for each direction of the field. An element's sites are numbered in the structure's order.", "The structure's stability wasn't tested in HSE06.", "The remaining notes are on the crystal's structure and ground state.", "The gap in r²SCAN is typically 20 to 30% too narrow, by our tests."], "caution": "Some of these results are doubtful; see the notes after them.", "values": {"electronic_permittivity": 6.47, "refractive_index": 2.54, "principal_refractive_indices": [2.507, 2.507, 2.617], "birefringence": 0.11, "reflectance_below_the_gap": 0.19, "electronic_polarisability_Å3_per_formula_unit": 39.2, "electronic_permittivity_tensor": [[6.29, 0, 0], [0, 6.29, 0], [0, 0, 6.85]], "born_charges_e": [{"site": "Na", "mean": 1.09, "tensor": [[1.04, 0.2, -0.07], [0.2, 1.27, 0.04], [-0.15, 0.09, 0.97]]}, {"site": "Ca", "mean": 2.11, "tensor": [[2.41, -0.77, -0.55], [-0.77, 1.53, 0.32], [-0.16, 0.09, 2.4]]}, {"site": "Ga", "mean": 1.72, "tensor": [[1.54, 0, 0], [0, 1.54, 0], [0, 0, 2.1]]}, {"site": "P1", "mean": -3.06, "tensor": [[-2.6, 0, 0], [0, -2.6, 0], [0, 0, -3.98]]}, {"site": "P2", "mean": -2.76, "tensor": [[-2.69, -0.14, -0.27], [-0.14, -2.85, 0.16], [-0.17, 0.1, -2.74]]}]}, "structure": {"cell": {"a": 9.15, "c": 7.017}, "sites": [["Na", "6c", 0.1364, 0.8636, 0], ["Ca", "6c", 0.4757, 0.5243, 0.3272], ["Ga", "2b", "1/3", "2/3", 0.7064], ["P", "2b", "1/3", "2/3", 0.0551], ["P", "6c", 0.1913, 0.8087, 0.5998]], "relaxed_in": "r²SCAN", "starting_structure": "a measured one from the Crystallography Open Database"}, "ground_state": {"method": "r²SCAN", "program": "dft", "energy_above_hull_meV_per_atom": 0, "magnetic_order": "none"}, "notes_on_the_results": {"notes": ["Those differ slightly, which adds to the error of any difference between the runs, and can by itself fail a check.", "The field's k-mesh was a little too coarse. So HSE06's response is corrected by two thirds of the change that r²SCAN shows from that mesh to a converged one, since HSE06's electronic permittivity changed by about that share in our tests. Uncorrected, the mean electronic permittivity is 6.41.", "Where the gap without exact exchange is narrow or closed, as it is here, HSE06's electronic permittivity can be far off."]}, "run_times": {"this_property": ["HSE06 single point (22 atoms, 3×3×3 k-mesh): 35 s on 16 vCPUs (AMD EPYC).", "HSE06 DFPT permittivity and Born charges with their ground state (22 atoms, 3×3×3 k-mesh): 16 min on 32 vCPUs (Intel Xeon).", "r²SCAN DFPT permittivity and Born charges with their ground state (22 atoms, 3×3×3 k-mesh): 83 s on 16 vCPUs (AMD EPYC).", "r²SCAN DFPT permittivity and Born charges with their ground state (22 atoms, 80 k-points, further k-points of its own for the field's response): 60 s on 16 vCPUs (AMD EPYC).", "Together these used 9.3 vCPU-hours."]}}